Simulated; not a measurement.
{"formula": "FeS2", "space_group": "Pnnm", "property": "effective masses", "method": {"name": "r²SCAN without spin–orbit coupling or phonons, as the bare bands' conductivity masses, averaged over each edge's carriers at 300 K", "program": "The DFT code and BoltzTraP2 26.3.1", "known_error": "We have no test on the edges of a gap that may lie between d levels, whose masses depend strongly on the functional."}, "notes": ["A carrier's mass is the harmonic mean over directions.", "The distance to the next band is the least at one k-point, among the states within 0.1 eV of the edge.", "Coordinates of k are in the reciprocal axes of the conventional cell.", "The remaining notes are on the crystal's structure and ground state.", "The gap in r²SCAN is typically 20 to 30% too narrow, by our tests."], "caution": "Some of these results are doubtful; see the notes after them.", "structure": {"cell": {"a": 4.431, "b": 5.4, "c": 3.379}, "sites": [["Fe", "2a", 0, 0, 0], ["S", "4g", 0.201, 0.3778, 0]], "relaxed_in": "r²SCAN", "starting_structure": "a measured one from the Crystallography Open Database"}, "values": {"electron_mass_mₑ": 1.5, "electron_masses_by_direction_mₑ": {"along a": 1.4, "along b": 1.5, "along c": 1.6}, "electron_density_of_states_mass_mₑ": 4.1, "effective_density_of_conduction_states_at_300_K_per_cm3": 2.1e+20, "conduction_bottom_at": "zone-boundary point k = (0, 0.5, 0.5)", "distance_to_the_next_conduction_band_eV": 0.0, "hole_mass_mₑ": 1.1, "hole_masses_by_direction_mₑ": {"along a": 0.57, "along b": 1.6, "along c": 2.2}, "hole_density_of_states_mass_mₑ": 2.0, "effective_density_of_valence_states_at_300_K_per_cm3": 6.9e+19, "valence_top_at": "near k = (0.43, 0, 0)", "distance_to_the_next_valence_band_eV": 0.08}, "ground_state": {"method": "r²SCAN", "program": "dft", "energy_above_hull_meV_per_atom": 0, "magnetic_order": "none"}, "notes_on_the_results": {"notes": ["Two bands meet at the conduction bottom.", "HSE06 puts the conduction bottom near k = (0, 0.29, 0), so the electrons' masses may differ from these."]}, "run_times": {"this_property": ["r²SCAN single point with band energies, 6 runs (6 atoms, 120 k-points): from 3 s (bands at 1 k-point) to 14 s (bands at 320 k-points) on 4 vCPUs (Intel Xeon), summing to 64 s.", "BoltzTraP2, band interpolation and Boltzmann transport (6 atoms, 4 bands, 624 irreducible k-points): 9 s on 4 vCPUs (AMD EPYC).", "Together these used 4.9 vCPU-minutes."]}}